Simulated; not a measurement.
{"formula": "Fe3Ni12Rh", "space_group": "P4/mmm", "property": "magnetic ground state among collinear orders", "method": {"name": "r²SCAN", "program": "dft", "known_error": "On metals of V to Ni other than oxides and halides in our tests, it told rightly whether a magnet has a net moment or is an antiferromagnet in 82 of 96, made strong magnets' net moments 14% too large on average, and gave moments to 13 of 22 that have no magnetic order. Its competing phases and elements may have used any of our builds. Put on one zero, their energies agreed within 0.13 meV per atom in nine of ten, but about one magnetic run in fifty ended in another state."}, "notes": ["The moments are spins alone, and a site's is that within a sphere whose radius is about 0.4 of its atom's shortest bond.", "A label such as Fe1 counts that element's sites, in the structure's order.", "Moments that are too large can reverse the polarisation's sign, as they do in iron.", "r²SCAN puts the magnetic metals Cr, Fe and Co too low in energy beside many of their compounds, so one that has been made can seem unstable, most of all where that element is among its competing phases.", "In our tests r²SCAN made most magnetic metals' net moments too large, a few by over half. A weak moment can be several times too large, and even a large one may not be real."], "caution": "Some of these results are doubtful; see the notes after them.", "values": {"magnetic_order": "ferromagnetic", "kind_of_order_is_decided_in_this_method": true, "net_moment_μB_per_formula_unit": 19.34, "magnetisation_T": 1.28, "site_moments_μB": {"Fe1": 3.2, "Fe2": 3.18, "Ni1": 0.79, "Ni2": 0.93, "Ni3": 0.83, "Ni4": 0.81, "Ni5": 0.86, "Rh": 0.84}, "spin_polarisation_at_fermi_level_percent": -63, "list_of_orders": [{"order": "parallel spins", "energy_meV_per_magnetic_atom": 0}, {"order": "spins opposed in none of the Fe1–Fe2 pairs at 3.49 Å, none of the Fe1–Fe1 pairs at 3.53 Å and all of the Fe2–Fe2 pairs at 7.15 Å", "energy_meV_per_magnetic_atom": 22}, {"order": "spins opposed in all of the Fe1–Fe2 pairs at 3.49 Å, none of the Fe1–Fe1 pairs at 3.53 Å and none of the Fe2–Fe2 pairs at 7.15 Å", "energy_meV_per_magnetic_atom": 58}]}, "structure": {"cell": {"a": 3.534, "c": 14.137}, "sites": [["Fe", "1a", 0, 0, 0], ["Fe", "2g", 0, 0, 0.2471], ["Ni", "1c", 0.5, 0.5, 0], ["Ni", "1d", 0.5, 0.5, 0.5], ["Ni", "2h", 0.5, 0.5, 0.2473], ["Ni", "4i", 0, 0.5, 0.1236], ["Ni", "4i", 0, 0.5, 0.3704], ["Rh", "1b", 0, 0, 0.5]], "relaxed_in": "r²SCAN", "starting_structure": "a calculated one from the Alexandria database"}, "ground_state": {"method": "r²SCAN", "program": "dft", "energy_above_hull_meV_per_atom": 15}, "notes_on_the_results": {"notes": ["By their coarse meshes of k-points, the list's energies can be several meV off.", "The polarisation is averaged over about 0.1 eV, and is negative since it favours the minority spin.", "This is the lowest state found from 16 collinear starts. The list's distances and energies, per Fe or Ni atom, are from rougher runs with fewer k-points, on the structure relaxed from parallel spins. With the two compared states relaxed and with the full k-points, the best other state lies 21 meV per Fe or Ni atom higher. The list leaves out further states, from +59 up.", "The ground state leaves out spin–orbit coupling, which is strong on Rh, and can change or remove the moments, and with them the order and any gap."]}}